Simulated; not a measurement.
{"series": "on bare Ta(110): SiH₂Cl₂ loses one Cl after another, the first as it arrives from the gas", "what_changes": "the number of ligands already lost", "about": "These values are gathered from the members' own records, and the series may have further members that aren't given here. A pair of members is compared in the methods that have both. The methods disagree on it if two put it in opposite orders, each by more than any stated margin, and it's otherwise too close to tell if one is within that margin. Signs are counted likewise. A percentage is null where the mean size is within the margin. Agreement between methods doesn't show that they're right.", "quantities": [{"quantity": "the largest rise on the whole way from the reactants to the products, any desorption included, in eV", "methods_and_checks": [{"for": ["0"], "about": "Plane-wave PAW DFT on slabs in the DFT code, with no zero-point terms. A learned potential proposed the structures, r²SCAN+rVV10 converged them, and any other method is a single point on those. This sort of step missed our check against measurements. Against 10 barriers from the gas to the dissociation of H₂, CH₄ and NH₃ on elemental metals, derived from experiments, r²SCAN+rVV10 was off by 0.34 eV on average (55% of their mean size), and too low in 9. Of 24 differences over 0.3 eV between those cases, r²SCAN+rVV10 had the right sign in 24, and was off by 0.26 eV (35%) on average. Most of the references are for a rigid face, where ours relaxes. That of H₂ on Ru is on the way in from the gas, where ours is a later saddle. No precursor was checked. RPBE has no dispersion term, so can put a state that dispersion binds, as it does a large adsorbed molecule, far too high. The methods' agreement is therefore also counted without it."}, {"for": ["1"], "about": "Plane-wave PAW DFT on slabs in the DFT code, with no zero-point terms. A learned potential proposed the structures, r²SCAN+rVV10 converged them, and any other method is a single point on those. This sort of step hasn't been checked against measurements. Where 17 of our saddles' energies from the gas were set against experiments, mostly for small molecules on silicon and metals, r²SCAN+rVV10 was off by 0.38 eV on average (70% of their mean size), and too low in 16. On the same structures the error was 0.30 eV (55%) in rev-vdW-DF2, 0.28 eV (51%) in RPBE. RPBE has no dispersion term, so can put a state that dispersion binds, as it does a large adsorbed molecule, far too high. The methods' agreement is therefore also counted without it."}], "members": [{"member": "0", "note": "No saddle was found. Its own record lists a doubt.", "r²SCAN+rVV10": 0.0}, {"member": "1", "note": "Its own record lists a doubt. The program warned of one of its states in rev-vdW-DF2 and RPBE.", "r²SCAN+rVV10": 0.42, "rev-vdW-DF2": 0.38, "RPBE": 0.51}]}, {"quantity": "the reaction energy, in eV", "methods_and_checks": [{"for": ["0"], "about": "Plane-wave PAW DFT on slabs in the DFT code, with no zero-point terms. A learned potential proposed the structures, r²SCAN+rVV10 converged them, and any other method is a single point on those. This sort of step missed our check against measurements. Against 10 barriers from the gas to the dissociation of H₂, CH₄ and NH₃ on elemental metals, derived from experiments, r²SCAN+rVV10 was off by 0.34 eV on average (55% of their mean size), and too low in 9. Of 24 differences over 0.3 eV between those cases, r²SCAN+rVV10 had the right sign in 24, and was off by 0.26 eV (35%) on average. Most of the references are for a rigid face, where ours relaxes. That of H₂ on Ru is on the way in from the gas, where ours is a later saddle. No precursor was checked. RPBE has no dispersion term, so can put a state that dispersion binds, as it does a large adsorbed molecule, far too high. The methods' agreement is therefore also counted without it."}, {"for": ["1"], "about": "Plane-wave PAW DFT on slabs in the DFT code, with no zero-point terms. A learned potential proposed the structures, r²SCAN+rVV10 converged them, and any other method is a single point on those. This sort of step hasn't been checked against measurements. Where 17 of our saddles' energies from the gas were set against experiments, mostly for small molecules on silicon and metals, r²SCAN+rVV10 was off by 0.38 eV on average (70% of their mean size), and too low in 16. On the same structures the error was 0.30 eV (55%) in rev-vdW-DF2, 0.28 eV (51%) in RPBE. RPBE has no dispersion term, so can put a state that dispersion binds, as it does a large adsorbed molecule, far too high. The methods' agreement is therefore also counted without it."}], "members": [{"member": "0", "note": "Its own record lists a doubt.", "r²SCAN+rVV10": -4.17, "rev-vdW-DF2": -3.56, "RPBE": -2.65}, {"member": "1", "note": "Its own record lists a doubt. The program warned of one of its states in rev-vdW-DF2 and RPBE.", "r²SCAN+rVV10": -1.33, "rev-vdW-DF2": -1.18, "RPBE": -0.92}], "agreement": {"margin": 0.03, "all methods but RPBE": {"on_each_member's_sign": {"agree": 2, "disagree": 0}, "on_each_pair's_order": {"agree": 1, "disagree": 0}}, "all methods": {"on_each_member's_sign": {"agree": 2, "disagree": 0}, "on_each_pair's_order": {"agree": 1, "disagree": 0}}, "rev-vdW-DF2 against r²SCAN+rVV10": {"on_each_member's_sign": {"agree": 2, "disagree": 0}, "on_each_pair's_order": {"agree": 1, "disagree": 0}, "mean_difference": 0.38, "mean_absolute_difference_as_percent_of_the_mean_size": 13.8, "mean_absolute_difference_in_changes_between_members_as_percent_of_their_mean_size": 16.2}, "RPBE against r²SCAN+rVV10": {"on_each_member's_sign": {"agree": 2, "disagree": 0}, "on_each_pair's_order": {"agree": 1, "disagree": 0}, "mean_difference": 0.965, "mean_absolute_difference_as_percent_of_the_mean_size": 35.1, "mean_absolute_difference_in_changes_between_members_as_percent_of_their_mean_size": 39.1}}}]}